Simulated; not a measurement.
{"formula": "LaIn", "space_group": "Cmcm", "property": "electric field gradients and quadrupole couplings", "method": {"name": "r²SCAN", "program": "dft", "known_error": "In our tests on 74 crystals, 83 quadrupole couplings of various elements lay typically 10% from the measured ones, and within 25% four times in five, though small ones can be far off."}, "notes": ["The gradients are for atoms at rest. Vzz is the tensor's principal value of largest size. A coupling is the size of eQVzz/h, for the isotope's tabulated quadrupole moment Q (Stone, IAEA, INDC(NDS)-0833, 2021). A site's number counts its element's sites in the structure's order.", "Spin–orbit coupling is left out, which can move the gradients at and beside In. In our tests it moved some heavy elements' by next to nothing, and Bi's in Bi₂Se₃ by over half."], "caution": "Some of these results are doubtful; see the notes after them.", "structure": {"cell": {"a": 9.621, "b": 8.196, "c": 6.112}, "sites": [["La", "8g", 0.1817, 0.3335, 0.25], ["In", "4a", 0, 0, 0], ["In", "4c", 0, 0.6768, 0.25]], "relaxed_in": "r²SCAN", "starting_structure": "a calculated one from the Alexandria database"}, "values": {"sites": {"La": {"Vzz_1e21_V_per_m2": -11.0, "asymmetry": 0.48, "isotope": "139La", "quadrupole_coupling_size_MHz": 55.0, "highest_NQR_line_MHz": 11.5}, "In1": {"Vzz_1e21_V_per_m2": 9.58, "asymmetry": 0.58, "Vzz_axis": "at 18° to its shortest bond (to In)", "isotope": "115In", "quadrupole_coupling_size_MHz": 179, "highest_NQR_line_MHz": 29.0}, "In2": {"Vzz_1e21_V_per_m2": -13.5, "asymmetry": 0.72, "Vzz_axis": "along a", "isotope": "115In", "quadrupole_coupling_size_MHz": 251, "highest_NQR_line_MHz": 40.1}}}, "ground_state": {"method": "r²SCAN", "program": "dft", "energy_above_hull_meV_per_atom": 26, "magnetic_order": "none"}, "notes_on_the_results": {"notes": ["By Löwdin's projections, In1's p orbital along the axis of Vzz holds 0.63 electrons, and the two across it 0.82 each on average; In2's p orbital along the axis of Vzz holds 0.88 electrons, and the two across it 0.71 each on average. These counts move charge from anions to cations, so they compare only between sites with like neighbours, and to about 0.03 electron. In our tests an imbalance of under 0.2 electron followed the gradient poorly.", "At La, a coarser mesh of k-points may change the gradient by up to a quarter, or by 0.04 × 10²¹ V/m² where it is small.", "The remaining notes are on the crystal's structure and ground state.", "The crystal lies 26 meV per atom above another structure of this formula, one from our own calculations in space group I4/mmm.", "Another structure of this formula, one from the Materials Project in space group Pm-3m, lies 7 meV per atom below the crystal."]}, "run_times": {"this_property": ["r²SCAN single point with electric field gradients, 2 runs (8 atoms): 21 s (800 k-points) and 31 s (1,694 k-points) on 16 vCPUs (Intel Xeon).", "r²SCAN single point (8 atoms, 360 k-points): 26 s on 4 vCPUs (Intel Xeon).", "Together these used 16 vCPU-minutes."]}}